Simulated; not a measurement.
{"formula": "TaON", "space_group": "C2/m", "property": "dielectric response", "method": {"name": "r²SCAN perturbation theory, at 0 K", "program": "dft", "known_error": "In our tests against measurements, in r²SCAN, electronic permittivities over 5, in transition metals' compounds, were typically 16% too high (12 crystals), and static ones from 20 to 40 were 16% off (20, mostly measured at room temperature)."}, "notes": ["The indices and the reflectance, at normal incidence, hold well below the gap and above the vibrations, and the polarisability is by Clausius and Mossotti's relation. A single permittivity is a mean over directions, and the single index and the reflectance follow from the mean electronic permittivity. The principal indices are listed lowest first, and the birefringence is their spread.", "Tensors have x along a and y in the plane of a and b, and a Born tensor is that of the atom at its site's listed position, with a row for each direction of the field. An element's sites are numbered in the structure's order.", "The listed frequencies are harmonic, at Γ and transverse, with each degenerate set given once. Stability away from Γ wasn't calculated.", "The values leave out spin–orbit coupling.", "The remaining notes are on the crystal's structure and ground state.", "A real form can lie above another if it is made at high pressure or temperature. DFT can also misrank two forms, as r²SCAN puts rutile above anatase, and hcp Co above bcc.", "The gap in r²SCAN is typically 20 to 30% too narrow, by our tests."], "values": {"static_permittivity": 34.6, "electronic_permittivity": 6.72, "ionic_permittivity": 27.9, "refractive_index": 2.59, "principal_refractive_indices": [2.495, 2.553, 2.723], "birefringence": 0.228, "reflectance_below_the_gap": 0.196, "electronic_polarisability_Å3_per_formula_unit": 6.32, "static_permittivity_tensor": [[33.1, 0, -3.9], [0, 32.0, 0], [-3.9, 0, 38.6]], "electronic_permittivity_tensor": [[7.41, 0, -0.08], [0, 6.52, 0], [-0.08, 0, 6.23]], "born_charges_e": [{"site": "Ta1", "mean": 7.46, "tensor": [[7.58, 0, 0.41], [0, 7.21, 0], [0.25, 0, 7.6]]}, {"site": "Ta2", "mean": 6.99, "tensor": [[7.06, 0, -0.52], [0, 6.77, 0], [-0.59, 0, 7.14]]}, {"site": "O1", "mean": -3.43, "tensor": [[-1.13, 0, 0.22], [0, -1.28, 0], [0.19, 0, -7.88]]}, {"site": "O2", "mean": -3.29, "tensor": [[-2.65, 0, 0.12], [0, -5.89, 0], [0.2, 0, -1.34]]}, {"site": "N1", "mean": -3.81, "tensor": [[-7.42, 0, 0.06], [0, -1.04, 0], [-0.09, 0, -2.96]]}, {"site": "N2", "mean": -3.93, "tensor": [[-3.45, 0, -0.28], [0, -5.77, 0], [0.04, 0, -2.55]]}], "infrared_active_frequencies_cm-1": [102, 180, 221, 224, 239, 253, 282, 304, 380, 436, 500, 540, 654, 817, 895], "permittivity_that_each_adds": [1.01, 1.86, 2.26, 3.64, 6.56, 0.55, 3.16, 0.52, 2.42, 0.48, 3.31, 0.99, 0.01, 0.52, 0.57], "other_optical_frequencies_cm-1": [71, 91, 108, 118, 161, 228, 229, 246, 269, 310, 335, 487, 535, 545, 576, 707, 735, 966], "highest_polar_longitudinal_frequency_cm-1": 1038}, "measured": ["Measured on TaNO (P21/c): highest zone-centre phonon 835 cm⁻¹ (powder, Raman at ambient conditions)."], "structure": {"cell": {"a": 13.062, "b": 3.857, "c": 6.722, "beta": 107.68}, "sites": [["Ta", "4i", 0.1023, 0, 0.2078], ["Ta", "4i", 0.1885, 0, 0.8049], ["O", "4i", 0.1403, 0, 0.5065], ["O", "4i", 0.3649, 0, 0.7893], ["N", "4i", 0.0543, 0, 0.863], ["N", "4i", 0.2586, 0, 0.1476]], "relaxed_in": "r²SCAN", "starting_structure": "a measured one from the Crystallography Open Database"}, "ground_state": {"method": "r²SCAN", "program": "dft", "energy_above_hull_meV_per_atom": 42, "magnetic_order": "none"}, "notes_on_the_results": {"notes": ["Of the 27.9 that the ions add to the mean permittivity, 6.56 comes from the vibration at 239 cm⁻¹ (kinetic energy 74% O, 14% N and 12% Ta), 3.64 from that at 224 cm⁻¹ (90% O) and 3.31 from that at 500 cm⁻¹ (51% O and 45% N). The lowest vibration that adds 0.1 or more is at 102 cm⁻¹ (98% Ta), and adds 1.01. The polar vibrations' mean frequency, weighted by what each adds and taken over inverse squares, is 241 cm⁻¹.", "The lowest optical vibration's kinetic energy is 97% Ta, and the highest one's 78% N and 21% O.", "The structure's symmetry forbids piezoelectricity.", "The remaining notes are on the crystal's structure and ground state.", "The crystal lies 42 meV per atom above another structure of this formula, a measured one (COD 1525454) in space group P2_1/c."]}, "run_times": {"this_property": ["r²SCAN DFPT Γ-point phonons, permittivity and Born charges with their ground state (12 atoms, 96 k-points, 384-point k-mesh for the field's response in a reduced basis): 3.1 min on 16 vCPUs (AMD EPYC)."]}}